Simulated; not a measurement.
{"formula": "SbSe", "space_group": "P-3m1", "property": "orbital make-up of the electronic states", "method": {"name": "r²SCAN+rVV10, with Löwdin's projections of the states", "program": "our DFT code", "known_error": "In our tests on 61 crystals, our DFT code and VASP agreed within 0.05 eV on a centre and 1 point on a share nine times in ten, but another choice of orbitals often changes a share by 10 to 60% of itself, and typically moves a centre by 0.1 eV, or by 0.3 for an early metal's d and 0.7 for a metal's p."}, "notes": ["Our DFT code projects the states on free atoms' orbitals, made orthogonal by Löwdin's method, and our own script averages over energy, so counts and shares are approximate.", "A shell's centre is the mean energy of the middle 80% of its filled states, over all its element's atoms, and its marks are the means around their 10% and 90% points. Its count includes its share of the bonds, so a formally empty shell has one too.", "Energies are from the Fermi level, and states are counted down to −17 eV. A shell may have gaps between its marks, so its centre is a mean and needn't be a level. Weight in a distant band can pull a mark far out, and the centre too.", "Densities of states are of both spins, and are converged to about 5%, except beside narrow peaks and in dips. Those at the Fermi level are averaged over about 0.1 eV, so beside a steep edge they take in its tail.", "The rest of the states lies in shells that aren't named, such as most elements' outer s, or in no orbital, as between the atoms.", "These states are calculated without spin–orbit coupling, which would split Sb 5p and Se 4p."], "caution": "The crystal's structure or ground state is in some doubt; see the notes after the results.", "structure": {"cell": {"a": 4.076, "c": 23.393}, "sites": [["Sb", "2c", 0, 0, 0.1244], ["Sb", "2d", "1/3", "2/3", 0.2826], ["Sb", "2d", "1/3", "2/3", 0.5345], ["Se", "2c", 0, 0, 0.3483], ["Se", "2d", "1/3", "2/3", 0.0596], ["Se", "2d", "1/3", "2/3", 0.796]], "relaxed_in": "r²SCAN+rVV10", "starting_structure": "a calculated one, made by putting other elements into a structure from the Materials Project or the Crystallography Open Database and relaxing it with the learned potential PET-OMat"}, "values": {"filled_shells": {"Sb 5s": {"electrons_per_atom": 1.9, "centre_eV": -8.97, "lower_mark_eV": -12.5, "upper_mark_eV": -2.2}, "Sb 5p": {"electrons_per_atom": 2.7, "centre_eV": null, "lower_mark_eV": null, "upper_mark_eV": -1.4}, "Se 4p": {"electrons_per_atom": 4.4, "centre_eV": -3.43, "lower_mark_eV": -6.7, "upper_mark_eV": -1.3}}, "states_at_the_fermi_level_per_eV_per_atom": 0.032, "mean_states_per_eV_per_atom_in_ranges_from_the_fermi_level": {"−1.5 to 0 eV": 0.37, "−0.3 to 0 eV": 0.076, "0 to 0.3 eV": 0.018, "0 to 1.5 eV": 0.43}, "shares_at_the_fermi_level_percent": {"Sb 5p": 63, "Se 4p": 19, "Sb 5s": 7, "the rest": 11}, "states_at_the_fermi_level_per_eV_per_atom_of_its_element": {"Sb 5s": 0.004, "Sb 5p": 0.04, "Se 4p": 0.012}}, "ground_state": {"method": "r²SCAN+rVV10", "program": "our DFT code", "energy_above_hull_meV_per_atom": 22, "magnetic_order": "none"}, "notes_on_the_results": {"notes": ["Part of Sb 5p lies far down, among the s bands, which pull its lower mark down to −10.1 eV, and can pull its centre too, which comes out at −4.01 eV, so neither is given as a value.", "Within 1.5 eV of the Fermi level the density of states, per eV and atom and averaged over about 0.1 eV, is highest (0.93) at +1.40 eV. Within 1.5 eV of the Fermi level it is lowest (0.017) at +0.10 eV.", "The remaining notes are on the crystal's structure and ground state.", "Learned potentials relaxed some other structures of this formula and put them higher, and DFT didn't calculate them, so one may still be lower.", "The ground state's bands, in r²SCAN+rVV10, touch or overlap only slightly, and that functional can close a real gap."]}, "run_times": {"this_property": ["Our DFT code, r²SCAN+rVV10 single point with density of states (12 atoms, 192 k-points, 1,083-point k-mesh for the density of states): 30 s on 16 vCPUs (AMD EPYC)."]}}